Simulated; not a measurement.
{"formula": "CsNa4Hg3F12", "space_group": "Im-3", "property": "band gap", "method": {"name": "HSE06, without phonons or spin–orbit coupling", "program": "dft", "known_error": "In our tests HSE06 and r²SCAN disagreed on which magnets are half-metals, as on Co₂MnSi and Co₂FeSi, and we have no test of one spin's gap against measurement."}, "notes": ["HSE06 exaggerates a metal's splitting of the spins, and can make a half-metal of one that really has no such gap, or no moments.", "The calculation keeps the crystal's symmetry, so it could miss a gap that needs orbitals or charges to order, or atoms to pair.", "The remaining notes are on the crystal's structure and ground state.", "Without a U, r²SCAN can turn an insulating oxide or halide with moments into a metal.", "r²SCAN can give a metal moments that are too large, or that the real one lacks, and can choose the wrong order."], "caution": "The crystal's structure or ground state is in some doubt; see the notes after the results.", "structure": {"cell": {"a": 8.427}, "sites": [["Cs", "2a", 0, 0, 0], ["Na", "8c", 0.25, 0.25, 0.25], ["Hg", "6b", 0, 0.5, 0.5], ["F", "24g", 0, 0.1834, 0.321]], "relaxed_in": "r²SCAN", "starting_structure": "a calculated one from the Alexandria database"}, "values": {"band_gap_eV": 0.0, "gap_of_one_spin_eV": 4.46, "sizes_of_the_largest_moments_within_atomic_spheres_μB": {"Hg": 0.11}}, "ground_state": {"method": "r²SCAN", "program": "dft", "energy_above_hull_meV_per_atom": 20, "band_gap_eV": 0.0, "band_gap_with_spin_orbit_eV": 0.0, "magnetic_order": "ferromagnetic", "kind_of_order_is_decided_in_this_method": false}, "notes_on_the_results": {"notes": ["The bands touch, cross or nearly do, so any gap is under 0.05 eV.", "The band edges aren't followed once the gap has closed, so how far the bands overlap or have crossed is unknown.", "It is a half-metal in HSE06: the majority spin has a gap of 4.46 eV, with the Fermi level about 0.8 eV above the gap's lower edge.", "In r²SCAN it is a half-metal too.", "The remaining notes are on the crystal's structure and ground state.", "The magnetic order is undecided, since a rougher run with opposed spins, which are slight within the atomic spheres, ended near or below parallel spins and wasn't followed up.", "The ground state's Fermi level lies less than 0.1 eV above a gap of about 0.3 eV, with 2 electrons between them for every 20 atoms, and less than 0.1 eV below a gap of about 2.8 eV, with 1 hole between them for every 20 atoms. A functional without exact exchange, or a high symmetry, can spread out a carrier that the real crystal traps."]}, "run_times": {"this_property": ["HSE06 single point with band energies (20 atoms, 4×4×4 k-mesh, bands at 3 k-points, spin-polarised): 45 s on 16 vCPUs (AMD EPYC)."]}}